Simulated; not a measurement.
{"formula": "CsCuFe2Br8", "space_group": "C2/m", "property": "effective masses", "method": {"name": "r²SCAN+U+rVV10 without spin–orbit coupling or phonons, as the bare bands' conductivity masses, averaged over each edge's carriers at 300 K", "program": "The DFT code and BoltzTraP2 26.3.1"}, "notes": ["A carrier's mass is the harmonic mean over directions.", "The distance to the next band is the least at one k-point, among the states within 0.1 eV of the edge.", "The moments are held in their order, which a real crystal may have lost at 300 K. Another order, even of nearly the same energy, can halve or double a heavy mass.", "Values are capped at 50 mₑ. A heavier mass is only rough, and the interpolation's noise can make it far too light.", "These masses can depend strongly on the U, and with the same U two codes differed by a quarter in one of our tests. Real carriers in such a crystal may hop as small polarons, which are left out.", "The remaining notes are on the crystal's structure and ground state.", "r²SCAN binds monovalent Cu in halides too weakly against divalent Cu and the metal, by 0.3 to 0.5 eV for each Cu atom in our tests against measurement. So it makes the real CuCl, CuBr and CuI unstable, and halides with less Cu too stable.", "In our tests on five chlorides and bromides, the gap in r²SCAN with a U was up to 1.5 eV too narrow.", "r²SCAN+U+rVV10 can choose the wrong magnetic order, or give one to a crystal that really has none."], "caution": "Some of these results are doubtful; see the notes after them.", "values": {"electron_mass_mₑ": 3.8, "electron_masses_by_direction_mₑ": {"along b": 1.3, "at 16° from c": "over 50", "at 16° from the normal to the bc plane": "over 50"}, "electron_density_of_states_mass_mₑ": 6.1, "effective_density_of_conduction_states_at_300_K_per_cm3": 3.8e+20, "distance_to_the_next_conduction_band_of_its_spin_eV": 0.03, "hole_mass_mₑ": 15, "hole_masses_by_direction_mₑ": {"along a": 8.1, "along b": 19, "normal to the ab plane": 44}, "hole_density_of_states_mass_mₑ": 9.9, "effective_density_of_valence_states_at_300_K_per_cm3": 7.8e+20, "distance_to_the_next_valence_band_of_its_spin_eV": 0.02}, "structure": {"cell": {"a": 10.623, "b": 7.479, "c": 9.894, "beta": 101.62}, "sites": [["Cs", "2a", 0, 0, 0], ["Cu", "2c", 0, 0, 0.5], ["Fe", "4i", 0.3977, 0, 0.7037], ["Br", "4i", 0.2371, 0, 0.5005], ["Br", "4i", 0.325, 0, 0.9136], ["Br", "8j", 0.035, 0.2503, 0.6982]], "relaxed_in": "r²SCAN+U+rVV10 (U = 2.5 eV on Fe)", "starting_structure": "a calculated one from the Alexandria database"}, "ground_state": {"method": "r²SCAN+U+rVV10", "program": "dft", "energy_above_hull_meV_per_atom": 79, "magnetic_order": "antiferromagnetic"}, "notes_on_the_results": {"notes": ["Electrons: 1.29 mₑ along b, 210 at 16° from c and 300 at 16° from the normal to the bc plane, with a harmonic mean of 3.83. Their density-of-states mass, with all bands and valleys, is 6.15 mₑ. At the edge's own wavevector, the next band of its spin lies 0.12 eV higher. Among the states within 0.1 eV of the edge, that vertical distance falls to about 0.03 eV.", "The gap of these bands, 0.80 eV, is well under HSE06's, 1.82, but HSE06 can overstate the gaps of such compounds, so either may be the nearer.", "The magnetic cell is twice as large as the crystal's primitive cell. That folds the bands, so the next band can be the same one, brought from another wavevector."], "on_the_method": {"known_error": "We have no test on magnets or on bands as narrow as its electrons' and holes', whose masses depend strongly on the functional and the U, and whose real carriers often hop as small polarons."}}, "run_times": {"this_property": ["r²SCAN+U+rVV10 single point with band energies, 5 runs (24 atoms, 54 k-points, spin-polarised): from 32 s (bands at 1 k-point) to 4.3 min (bands at 320 k-points) on 16 vCPUs (Intel Xeon), summing to 10 min.", "BoltzTraP2, band interpolation and Boltzmann transport (24 atoms, 20 bands, 172 irreducible k-points): 5 s on 4 vCPUs (AMD EPYC).", "Together these used 2.8 vCPU-hours."]}}